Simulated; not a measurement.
{"formula": "C20H12Cd3N2O12", "space_group": "P-1", "property": "refractive index and optical absorption", "method": {"name": "r²SCAN+rVV10 by independent particles, moved to HSE06's gap, without excitons, local fields, phonons or spin–orbit coupling", "program": "dft", "known_error": "In our tests on 54 crystals with direct gaps over 1.2 eV, it missed the refractive index measured below the gap by 3% on average, while Abbe numbers were about a quarter too high, and absorption near the edge was often only half the measured."}, "notes": ["Local fields, which are strong in a molecule or a molecular ion, would lower the index most along its bonds, and can halve the birefringence, though they hardly changed a carbonate's.", "The onsets share the error of HSE06's gap. In our tests on 150 semiconductors to which it gave 1 to 4 eV, HSE06 missed the measured gap by 0.3 eV on average, and was up to about 1 eV too narrow in ionic ones.", "Coordinates of k are in the reciprocal axes of the conventional cell.", "The remaining notes are on the crystal's structure and ground state.", "The gap in r²SCAN+rVV10 is typically 20 to 30% too narrow, by our tests."], "values": {"refractive_index_at_long_wavelengths": 1.85, "electronic_permittivity": 3.41, "refractive_index_at_589_nm": 1.9, "refractive_index_at_589_nm_by_polarisation": {"at 37° from b": 1.63, "at 52° from a": 2.01, "at 42° from a": 2.04}, "birefringence_at_long_wavelengths": 0.358, "birefringence_at_589_nm": 0.408, "abbe_number": 20, "onset_of_direct_absorption_at_1_per_μm_eV": 3.74, "onset_above_band_gap_eV": 0.08, "onset_of_direct_absorption_at_10_per_μm_eV": 3.88, "direct_absorption_at_589_nm_per_μm": 0, "efficiency_of_an_ideal_solar_cell_0.5_μm_thick_by_direct_absorption_percent": 0.4}, "structure": {"cell": {"a": 8.072, "b": 8.022, "c": 8.332, "alpha": 73.99, "beta": 81.93, "gamma": 65.85}, "sites": [["N", "2i", 0.3452, 0.2535, 0.3224], ["H", "2i", 0.1244, 0.5721, 0.1069], ["H", "2i", 0.1391, 0.1453, 0.5576], ["H", "2i", 0.3709, 0.4556, 0.6494], ["H", "2i", 0.3964, 0.1891, 0.4384], ["H", "2i", 0.4024, 0.423, 0.0972], ["H", "2i", 0.4954, 0.4274, 0.2747], ["Cd", "1a", 0, 0, 0], ["Cd", "2i", 0.3868, 0.9907, 0.2075], ["C", "2i", 0.057, 0.5055, 0.2101], ["C", "2i", 0.0629, 0.2663, 0.462], ["C", "2i", 0.1252, 0.6666, 0.5329], ["C", "2i", 0.1327, 0.4258, 0.7814], ["C", "2i", 0.1547, 0.3494, 0.3316], ["C", "2i", 0.2163, 0.7727, 0.4038], ["C", "2i", 0.2243, 0.5114, 0.6547], ["C", "2i", 0.2377, 0.267, 0.9149], ["C", "2i", 0.3578, 0.819, 0.8198], ["C", "2i", 0.4647, 0.3378, 0.2161], ["O", "2i", 0.1443, 0.8654, 0.2648], ["O", "2i", 0.1566, 0.1795, 0.0253], ["O", "2i", 0.239, 0.7713, 0.9118], ["O", "2i", 0.3409, 0.9872, 0.7581], ["O", "2i", 0.3633, 0.7737, 0.441], ["O", "2i", 0.406, 0.2256, 0.9249]], "relaxed_in": "r²SCAN+rVV10", "starting_structure": "a measured one from the Crystallography Open Database"}, "ground_state": {"method": "r²SCAN+rVV10", "program": "dft", "energy_above_hull_meV_per_atom": 169, "magnetic_order": "none"}, "notes_on_the_results": {"notes": ["Every transition is moved up by 0.80 eV, which makes the least direct gap 3.68 eV, as in HSE06. That is also its band gap, to within 0.02 eV.", "The transition across r²SCAN+rVV10's least direct gap, at the zone-boundary point k = (0.5, 0, 0.5), is forbidden or nearly so: its Kane energy 2|p|²/m is under 0.01 eV. The first transition at that point whose mean Kane energy is 1 eV or more lies 1.59 eV higher.", "Some polarisation reaches 1 per μm at 3.72 eV, and at 4.55 eV all of them do, a spread of 0.83 eV. The first polarisation lies at 46° from c and the last at 10° from b, 58° apart. In between, the strongest absorption falls back to 0.58 per μm, at 4.35 eV.", "Up to 11 eV, the mean ε₂, smoothed by 0.1 eV, has 5 peaks, of which the lowest in energy and the most prominent are 1.5 at 4.0 eV, 2.7 at 4.8 eV, 3.1 at 5.5 eV and 3.1 at 6.6 eV."]}, "run_times": {"this_property": ["HSE06 single point with band energies (49 atoms, 3×3×3 k-mesh, bands at 7 k-points): 32 s on 32 vCPUs (AMD EPYC).", "r²SCAN+rVV10 single point with independent-particle optics (49 atoms, 48 k-points, 234 bands, k·p interpolation between the k-points): 58 s on 16 vCPUs (AMD EPYC).", "r²SCAN+rVV10 single point with independent-particle optics (49 atoms, 48 k-points, 1 k-point for the optics, 68 empty bands): 38 s on 16 vCPUs (AMD EPYC).", "Together these used 43 vCPU-minutes."]}}